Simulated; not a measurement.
{"step": "ZrBr4* + AlH3* → AlH3Br* + ZrBr3*", "face": "D0₂₃-ZrAl₃(110)", "about": "Part of a network of reactions for the thermal atomic layer deposition of ZrAl3 on itself. The slab was cut from the crystal at rev-vdW-DF2's lattice (a = 4.007, c = 17.296 Å), and is 8.6 Å thick, with its lowest 57% of atoms held and Al outermost. In rev-vdW-DF2 it had the lowest surface energy of 26 endings of 5 low-index faces that aren't polar, each in its smallest cell, at chemical potentials midway between those of the film's equilibria with its two neighbouring solids. In rev-vdW-DF2's tests of this slab with Cl, CO and an adatom, a finer k-mesh than the energies' moved an energy of adsorption by up to 0.03 eV (1.9%), a wider cell (where the site was the same) by 0.01 eV (0.7%), and more held layers by 0.05 eV (3.6%), where the percentages are of those energies' mean size. The film is taken to be this form of the crystal, though it may grow in another, or be amorphous.", "method": "Plane-wave PAW DFT in our DFT code. rev-vdW-DF2 made the structures and vibrations, from starts that learned potentials proposed, and r²SCAN+rVV10, optB88-vdW and RPBE are single points on those structures. optB88-vdW is close kin to rev-vdW-DF2, so their agreement shows little, and RPBE has no dispersion, so it binds large fragments too weakly. A star marks what is adsorbed. Each fragment is alone in its cell on a clean face, where a film that grows is crowded and rough. Energies are electronic, with no zero-point energy unless they say so. The slab is Al66Zr18, with its lowest 48 atoms held, in a cell of 1.47 nm² by 27.5 Å, with a dipole correction. Its k-mesh is 2×2 shifted for structures and 3×3 shifted for energies, which are extrapolated from a Gaussian smearing of 0.2 eV. Each energy had a search for lower electronic states. rev-vdW-DF2's also tested for a magnet, and the other methods have spin only where it found one. Wavenumbers are with the slab held still, so by the reduced mass the stretch of a bond to one of its atoms is too low, by up to about half where that atom is much the lighter. Reactants and products are each at their lowest found, and apart, from runs that aren't among those timed here. For a metal complex that any cycle doses, a whole silane, H2, O2, O3 and N2O, that is only among the forms in which it lands from the gas. Atoms count as bonded within 1.22 times the sum of their covalent radii plus 0.1 Å, and hollows of different stacking aren't told apart.", "search": "The learned potential PET-MAD began 18 scans and 40 guesses with the bonds half made, and refined the lowest, which it also tried at 24 other places. Another learned potential climbed from 32 copies of the lowest tops. DFT tried 3 of the lowest paths, and a lower one may exist. Moves between sites and conformers are taken to be faster than the step. One calculator jumped between all these structures, which is the likely cause of any warning on its trajectory's energy.", "known_errors": ["Against 15 barriers of small molecules on Ru, Rh, Ir and NiAl, derived from measurements (three are those of functionals that match molecular beams, one of them RPBE), the mean absolute error was 0.41 eV (46% of the mean size) in rev-vdW-DF2, 0.50 (55%) in r²SCAN+rVV10, 0.35 (39%) in optB88-vdW and 0.16 (18%) in RPBE. On average rev-vdW-DF2 put the 7 from the gas 0.56 eV (77%) too low, the 5 splittings on the surface 0.29 eV (31%) too low and the 3 recombinations 0.28 eV (22%) too high. In rev-vdW-DF2, 29 differences between them of over 0.2 eV (0.87 on average) were 58% off, and 86% had the right sign. So rev-vdW-DF2 missed our pass mark (0.2 eV and 25%, with differences under 50% off and 85% right in sign). RPBE met it. Trends between faces are barely tested. No measured case had a halogen, a precursor or a large ligand, or was on Mo or a silicide.", "In all 26 whole reactions that were checked against tabulated enthalpies (of metal halides, carbonyls and RuO₄), all four methods put the way from the gaseous precursor to the film too far uphill, by a mean 1.6 to 1.9 eV a molecule (47% to 57% of the mean size). Their spread doesn't show this error, and how it's shared among the steps is unknown.", "A random 162 steps were searched again on PET-MAD alone, about three times as hard and from another seed. In rev-vdW-DF2 its top was over 0.1 eV lower (about 14% of a typical barrier) in 24, and that much higher in 11. Only 10 of the lower ones were converged saddles that lead to the products, and those were at most 0.5 eV lower.", "As a test of the program alone, VASP made r²SCAN+rVV10 single points on the same structures for 1099 steps of smaller fragments without spin. Its barriers differed from our DFT code's by a mean 0.004 eV (0.6% of their mean size), and by at most 0.03."], "outcome": "The top is a saddle that was converged on DFT's forces, with a negative curvature along its mode. DFT relaxations from its two sides gave the structures before and after it. Those could stop at 0.05 eV/Å, so either may be a shelf and no true minimum.", "top_above_the_reactants_eV": {"r²SCAN+rVV10": 1.54, "optB88-vdW": 1.5}, "reaction_energy_eV": {"rev-vdW-DF2": 0.67, "r²SCAN+rVV10": 0.76, "optB88-vdW": 0.71, "RPBE": 0.56, "range": "0.20 eV, 30% of their mean size (0.09 eV without RPBE)", "signs": "agree"}, "rates": {"about": "By transition-state theory, at kT/h over the highest in free energy of the top and the two sides, with no tunnelling, diffusion or count of equivalent paths. Where two fragments meet, a constant is per site, and is to be multiplied by both coverages. The adsorbate's atoms vibrate harmonically on a rigid slab, with imaginary modes and those under 50 cm⁻¹ raised to that, which understates the entropy of what is loosely bound.", "°C": [200, 300, 400], "forward": {"rev-vdW-DF2_zero_point_change_to_the_top_eV": -0.02, "rev-vdW-DF2_prefactor_over_the_top_at_300_°C_per_s": "5.8e+12", "log10_rate_constant_per_s": {"rev-vdW-DF2": [-2.8, -0.1, 1.8], "r²SCAN+rVV10": [-3.5, -0.6, 1.3], "optB88-vdW": [-3.0, -0.2, 1.7], "RPBE": [-2.8, -0.1, 1.8], "range": [0.7, 0.5, 0.5], "range_without_RPBE": [0.7, 0.5, 0.5]}}, "backward": {"rev-vdW-DF2_zero_point_change_to_the_top_eV": 0.0, "rev-vdW-DF2_prefactor_over_the_top_at_300_°C_per_s": "2.5e+12", "log10_rate_constant_per_s": {"rev-vdW-DF2": [3.8, 5.3, 6.4], "r²SCAN+rVV10": [4.0, 5.5, 6.5], "optB88-vdW": [4.0, 5.4, 6.5], "RPBE": [2.5, 4.3, 5.5], "range": [1.5, 1.2, 1.0], "range_without_RPBE": [0.2, 0.2, 0.1]}}}, "in_rev-vdW-DF2": {"apart": {"ZrBr4*": "Zr to 4 Al and 1 Zr; Br to 1 Al (×4)", "AlH3*": "Al to 2 Al and 1 Zr; H to 1 Al (×2)", "AlH3Br*": "Al to 4 Al and 1 Zr; Br to 1 Al; H to 1 Al (×3)", "ZrBr3*": "Zr to 4 Al and 1 Zr; Br to 1 Al (×3)"}, "along_the_path": {"before": {"eV_against_the_top_on_the_structures_mesh": -0.06, "parting_Zr1–Br3_Å": 2.69, "forming_Br3–Al6_Å": 3.27, "bonded": "Zr to 5 Al; Br to 1 Al (×4); Al to 5 Al; H to 1 Al (×3)"}, "top": {"eV_against_the_top_on_the_structures_mesh": 0.0, "parting_Zr1–Br3_Å": 3.03, "forming_Br3–Al6_Å": 2.57, "bonded": "Zr to 5 Al; Br to 1 Al (×4); Al to 5 Al; H to 1 Al (×3)"}, "after": {"eV_against_the_top_on_the_structures_mesh": -0.09, "parting_Zr1–Br3_Å": 4.48, "forming_Br3–Al6_Å": 2.31, "bonded": "Zr to 5 Al; Br to 1 Al (×2); Al to 4 Al; H to 1 Al (×3)"}}, "at_the_top": {"bonds_to_the_slab_Å": {"Zr1–Al(s)": [2.88, 2.98, 3.07, 3.08, 3.18], "Br2–Al(s)": [2.97], "Br3–Al(s)": [2.96], "Br4–Al(s)": [2.54], "Br5–Al(s)": [2.59], "Al6–Al(s)": [2.65, 2.81, 2.85, 2.88, 3.0], "H7–Al(s)": [1.84], "H8–Al(s)": [1.75], "H9–Al(s)": [1.77]}, "own_bonds_Å": {"Zr1–Br2": 2.59, "Zr1–Br3": 3.03, "Zr1–Br4": 2.73, "Zr1–Br5": 2.72, "Br3–Al6": 2.57, "Al6–H7": 1.73, "Al6–H8": 1.8, "Al6–H9": 1.77}, "bader_charge_e": -1.91, "bader_charges_e": {"Zr1": 1.5, "Br2": -0.6, "Br3": -0.73, "Br4": -0.7, "Br5": -0.7, "Al6": 1.77, "H7": -0.8, "H8": -0.83, "H9": -0.81}, "work_function_eV": {"clean": 4.21, "with_it": 4.6}, "largest_move_of_a_slab_atom_Å": 0.27, "wavenumbers_cm-1": "9i 35 40 46 56 66 73 82 90 99 103 124 163 169 190 196 227 239 534 618 729 844 1051 1091 1189 1201 1339", "structure_Å": "Zr1 0.00 0.00 1.53; Br2 0.56 2.22 2.75; Br3 2.71 -0.84 2.61; Br4 -2.49 0.22 2.63; Br5 -0.29 -2.59 2.28; Al6 4.88 -1.01 1.25; H7 6.57 -1.05 1.66; H8 5.00 -2.78 1.61; H9 4.85 0.74 1.41; Al(s) -0.21 -0.01 -1.35; Al(s) -2.69 0.51 0.11; Al(s) -0.65 2.51 0.05; Al(s) 0.40 -2.62 -0.22; Al(s) 2.37 -0.59 -0.32; Al(s) 5.00 -1.10 -1.40; Al(s) 5.34 -3.58 0.09; Al(s) 7.40 -1.43 0.06; Al(s) 4.45 1.46 -0.17"}}, "run_times": ["a search for a fragment's poses with the learned potential PET-MAD (89 atoms): 825 s on 16 vCPUs (Intel Xeon).", "a search for a step's saddles with the learned potential PET-MAD (93 atoms): 1,950 s on 16 vCPUs (AMD EPYC).", "rev-vdW-DF2 search for a saddle and its ends in our DFT code, with the learned potential PET-MAD choosing the steps, 2 runs (93 atoms): 468 to 498 s each on 16 vCPUs (AMD EPYC).", "rev-vdW-DF2 relaxation of a slab in our DFT code (84 atoms): 34 s on 16 vCPUs (Intel Xeon).", "rev-vdW-DF2 single point on a slab in our DFT code, with a search for lower electronic states, 3 runs (84 to 93 atoms): 20 to 343 s each on 16 vCPUs (AMD EPYC).", "r²SCAN+rVV10 single point on a slab in our DFT code, with a search for lower electronic states, 2 runs (84 to 93 atoms): 112 to 118 s each on 16 vCPUs (AMD EPYC).", "optB88-vdW single point on a slab in our DFT code, with a search for lower electronic states, 2 runs (84 to 93 atoms): 55 to 71 s each on 16 vCPUs (AMD EPYC).", "RPBE single point on a slab in our DFT code, with a search for lower electronic states, 2 runs (84 to 93 atoms): 30 to 32 s each on 16 vCPUs (AMD EPYC).", "searches for saddles and their ends with a learned potential, and not DFT (93 atoms): 9 s on one shared H100.", "rev-vdW-DF2 force constants of an adsorbate by finite differences in our DFT code, 2 runs (93 atoms): 228 to 350 s each on 16 vCPUs (AMD EPYC)."]}